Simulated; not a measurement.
{"formula": "Zr2Ir2SbAs", "space_group": "Pm", "property": "band gap", "method": {"name": "HSE06, without phonons or spin–orbit coupling, but for the values that name the coupling", "program": "dft", "known_error": "In our tests on nine compounds of Pd, Pt or Ir without moments, none an oxide, fluoride or chloride, HSE06 missed the measured gap by 0.3 eV on average, either way."}, "notes": ["In our tests on eight semiconductors of Ru or Ir, HSE06's gaps were 0.3 eV wider than measured on average, and r²SCAN's were the nearer in six.", "The change that spin–orbit coupling makes to the gap is from HSE06 made self-consistent with it.", "HSE06's band edges weren't searched for again with the coupling, so its gap with that may really be narrower."], "caution": "The crystal's structure or ground state is in some doubt; see the notes after the results.", "structure": {"cell": {"a": 10.792, "b": 4.408, "c": 10.792, "beta": 109.49}, "sites": [["Zr", "1a", 0, 0, 0], ["Zr", "1a", 0.2422, 0, 0.7452], ["Zr", "1a", 0.4895, 0, 0.4944], ["Zr", "1a", 0.7377, 0, 0.2504], ["Zr", "1b", 0.1228, 0.5, 0.3727], ["Zr", "1b", 0.3662, 0.5, 0.1248], ["Zr", "1b", 0.6126, 0.5, 0.8677], ["Zr", "1b", 0.8681, 0.5, 0.6249], ["Ir", "1a", 0.2448, 0, 0.4961], ["Ir", "1a", 0.4899, 0, 0.2494], ["Ir", "1a", 0.7418, 0, 0.9972], ["Ir", "1a", 0.9963, 0, 0.7514], ["Ir", "1b", 0.122, 0.5, 0.1243], ["Ir", "1b", 0.363, 0.5, 0.8688], ["Ir", "1b", 0.6135, 0.5, 0.6179], ["Ir", "1b", 0.864, 0.5, 0.3739], ["Sb", "1a", 0.4904, 0, 0.9969], ["Sb", "1a", 0.7422, 0, 0.7473], ["Sb", "1a", 0.9925, 0, 0.4972], ["Sb", "1b", 0.867, 0.5, 0.1228], ["As", "1a", 0.2443, 0, 0.2484], ["As", "1b", 0.1196, 0.5, 0.8727], ["As", "1b", 0.3671, 0.5, 0.6207], ["As", "1b", 0.6158, 0.5, 0.3738]], "relaxed_in": "r²SCAN", "starting_structure": "a calculated one from the Open Quantum Materials Database"}, "values": {"band_gap_eV": 1.45, "gap_type": "direct", "valence_top_at": "Γ", "conduction_bottom_at": "Γ", "least_direct_gap_eV": 1.45, "band_gap_with_spin_orbit_eV": 1.27, "least_direct_gap_with_spin_orbit_eV": 1.27}, "ground_state": {"method": "r²SCAN", "program": "dft", "energy_above_hull_meV_per_atom": 16, "band_gap_eV": 1.07, "band_gap_with_spin_orbit_eV": 0.89, "magnetic_order": "none"}, "notes_on_the_results": {"notes": ["The remaining notes are on the crystal's structure and ground state.", "The ground state's band edges weren't searched for again with spin–orbit coupling, so its gap with that may be too wide."]}, "run_times": {"this_property": ["HSE06 single point with band energies (24 atoms, 48 k-points, bands at 4 k-points): 90 s on 32 vCPUs (AMD EPYC).", "HSE06 single point (24 atoms, 12 k-points): 26 s on 16 vCPUs (AMD EPYC).", "HSE06+SOC single point (24 atoms, 12 k-points): 2.9 min on 32 vCPUs (AMD EPYC).", "Together these used 2.4 vCPU-hours."]}}